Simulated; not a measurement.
{"formula": "KC4O2F2", "space_group": "P2/c", "property": "effective masses", "method": {"name": "r²SCAN without spin–orbit coupling or phonons, as the bare bands' conductivity masses, averaged over each edge's carriers at 300 K", "program": "The DFT code and BoltzTraP2 26.3.1", "known_error": "We have no test on bands as narrow as its holes', whose masses depend strongly on the functional, and whose real carriers often hop as small polarons, while in our tests the electrons' masses of 12 semiconductors were 8% off HSE06's."}, "notes": ["A carrier's mass is the harmonic mean over directions.", "The distance to the next band is the least at one k-point, among the states within 0.1 eV of the edge.", "A density-of-states mass gives the effective density of states at 300 K, and can lie under the conductivity mass where a band isn't parabolic.", "Values are capped at 50 mₑ. A heavier mass is only rough, and the interpolation's noise can make it far too light.", "Coordinates of k are in the reciprocal axes of the conventional cell.", "The remaining notes are on the crystal's structure and ground state.", "The gap in r²SCAN is typically 20 to 30% too narrow, by our tests."], "values": {"electron_mass_mₑ": 1.6, "electron_masses_by_direction_mₑ": {"at 2° from c": 0.96, "at 2° from the normal to the bc plane": 1.2, "along b": "over 50"}, "electron_density_of_states_mass_mₑ": 2.5, "effective_density_of_conduction_states_at_300_K_per_cm3": 9.7e+19, "conduction_bottom_at": "zone-boundary point k = (0, 0.5, 0)", "distance_to_the_next_conduction_band_eV": 0.04, "hole_mass_mₑ": 20, "hole_masses_by_direction_mₑ": {"at 4° from c": 16, "along b": 16, "at 4° from the normal to the bc plane": 49}, "hole_density_of_states_mass_mₑ": 16, "effective_density_of_valence_states_at_300_K_per_cm3": 1.6e+21, "valence_top_at": "Γ", "distance_to_the_next_valence_band_eV": 0.0}, "structure": {"cell": {"a": 7.166, "b": 10.831, "c": 7.077, "beta": 111.64}, "sites": [["K", "4g", 0.2372, 0.1129, 0.0284], ["C", "4g", 0.3039, 0.175, 0.5708], ["C", "4g", 0.3144, 0.4058, 0.5967], ["C", "4g", 0.4058, 0.4826, 0.1734], ["C", "4g", 0.4061, 0.2942, 0.6706], ["O", "4g", 0.1663, 0.1339, 0.6226], ["O", "4g", 0.368, 0.1274, 0.445], ["F", "4g", 0.1358, 0.4085, 0.4434], ["F", "4g", 0.3157, 0.3757, 0.0985]], "relaxed_in": "r²SCAN", "starting_structure": "a calculated one from the Materials Cloud three-dimensional crystals database, as copied in the data set Massive Atomic Diversity"}, "ground_state": {"method": "r²SCAN", "program": "dft", "energy_above_hull_meV_per_atom": 255, "magnetic_order": "none"}, "notes_on_the_results": {"notes": ["The conduction band comes within 0.02 eV of its bottom at Γ too.", "Electrons, whose edge lies at the zone-boundary point k = (0, 0.5, 0): 0.96 mₑ at 2° from c, 1.17 at 2° from the normal to the bc plane and 710 along b, with a harmonic mean of 1.58. Their band comes within 0.02 eV of that edge at Γ, where the gap counts as direct. Their density-of-states mass, with all bands and valleys, is 2.47 mₑ. At the edge's own wavevector, the next band lies 0.14 eV higher. Among the states within 0.1 eV of the edge, that vertical distance falls to about 0.04 eV."]}, "run_times": {"this_property": ["r²SCAN single point with band energies, 5 runs (36 atoms, 24 k-points): from 14 s (bands at 39 k-points) to 49 s (bands at 320 k-points) on 16 vCPUs (AMD EPYC), summing to 2.7 min.", "r²SCAN single point with band energies (36 atoms, 24 k-points, bands at 1 k-point): 18 s on 4 vCPUs (AMD EPYC).", "BoltzTraP2, band interpolation and Boltzmann transport (36 atoms, 8 bands, 491 irreducible k-points): 5 s on 4 vCPUs (AMD EPYC).", "Together these used 44 vCPU-minutes."]}}